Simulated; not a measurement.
{"material": "amorphous In₁₃Te₈₇", "family": "infrared chalcogenide glasses", "design": {"base": "Te", "second": "In", "second_percent": 13, "third": null, "third_percent": 0, "fourth": null, "fourth_percent": 0}, "nominal_atomic_percent": {"In": 13.0, "Te": 87.0}, "method": "A learned potential (a NEP) made 4 melts of about 100 atoms at 1400 K. The DFT code then cooled them on r²SCAN+rVV10's own forces, from 1200 to 300 K at 14 K/ps under 0.3 GPa, at Γ, with large-core PAW datasets, a cutoff of 300 eV, a smearing of 0.15 eV, steps of 12 fs and a loose convergence of the electrons. It then relaxed the atoms and the volume at 0 K, with its usual datasets. The load was chosen to bring six trial glasses near their measured densities when a learned potential cooled them. So fast a quench leaves more disorder than a real glass has, and the composition may really crystallise or unmix. The DFT code calculated the cells in r²SCAN+rVV10 at Γ, without spin. A cell counts as relaxed if no force is over 0.15 eV/Å. A learned potential proposes how the ions follow a strain or a field, and directions in which it slides are pinned. That can leave one cell's modulus a fifth too high. The moduli are Voigt's averages, an upper bound. Neighbours are counted within 0.4 Å of the sum of their covalent radii but not across four-membered rings, and their means are over the atoms. The mean bond length averages each kind of bond's median. The formation energy is from the elements' crystals, in the same build and at the same cutoff but on their own k-meshes, with no correction. The electrons' responses are plain r²SCAN's. ε∞ and the Born charges are by perturbation theory, on a shifted 2×2×2 mesh. The spectrum is the DFT code's, of independent electrons on a 2×2×2 mesh, with the empty bands raised by HSE06's shift. Tauc's line is fitted where α is 100,000 to 400,000 per cm. The index is at 1550 nm, from that spectrum alone. The index leaves out the defects' absorption, below the Tauc gap or under 0.25 eV in r²SCAN. From that cut up to the foot of the range of Tauc's fit, or to 0.2 eV above the cut if that is higher, ε₂ is capped by a curve of Tauc's form, (1 − cut/E)², which is scaled to meet the spectrum there, so that ε₂ falls to zero with no step. That shape is a choice. The index's standard error holds the cut and the cap still. A nearly gapless cell's index can be a fifth from the others'. The gap between a cell's HSE06 levels is left out where its gap at Γ in r²SCAN+rVV10 is under 0.25 eV, as such a cell may have a lower state with spin. In plain r²SCAN the mean gap of the cells whose HSE06 gaps are given is 0.54 eV at Γ, but 0.42 eV on the spectrum's mesh, so a gap at Γ can overstate a cell's band gap.", "check_against_measurements": "None of these values has been checked against measurements.", "density_g_per_cm3": {"mean": 5.678, "standard_error": 0.033, "cells": 4}, "youngs_modulus_gpa": null, "refractive_index": {"mean": 4.319, "standard_error": 0.111, "cells": 4}, "static_dielectric_constant": {"mean": 28.702, "standard_error": 1.023, "cells": 2}, "tauc_gap_ev": {"mean": 0.749, "standard_error": 0.082, "cells": 4}, "mean_coordination": {"mean": 2.582, "standard_error": 0.034, "cells": 4}, "mean_bond_length_angstrom": {"mean": 2.832, "standard_error": 0.009, "cells": 4}, "formation_energy_ev_per_atom": {"mean": -0.031, "standard_error": 0.005, "cells": 4}, "reuss_lower_bound_on_youngs_modulus_gpa": null, "neighbours": {"In": {"Te": {"number": 4.096, "median_distance_angstrom": 2.844}}, "Te": {"In": {"number": 0.609, "median_distance_angstrom": 2.844}, "Te": {"number": 1.749, "median_distance_angstrom": 2.825}}}, "spectrum": {"note": "Near and below the gap it includes the defect states that so fast a quench leaves. There one cell's transition can dominate, and so coarse a mesh can exaggerate it.", "photon_energy_ev": [0.2, 0.7, 1.2, 1.7, 2.2, 2.7, 3.2, 3.7], "epsilon_2": [0.0, 2.775, 6.858, 14.407, 18.677, 17.967, 14.959, 10.888]}, "each_cells_hse06_gap_between_levels_at_gamma_ev": [0.821, 1.078, 0.513, null], "hse06_shift_of_the_spectrum_ev": 0.308, "each_cells_refractive_index": [4.557, 4.017, 4.375, 4.31], "notes_on_the_results": {"why_null": "Values of youngs_modulus_gpa and reuss_lower_bound_on_youngs_modulus_gpa that aren't known to be sound are left out.", "remarks": ["Cell 3 gave no response to a field. Its gap in r²SCAN is under 0.25 eV, at Γ or on a 2×2×2 mesh, which is too narrow for a response to a field.", "Cell 4 gave no response to a field. Its gap in r²SCAN is under 0.25 eV, at Γ or on a 2×2×2 mesh, which is too narrow for a response to a field.", "HSE06's highest filled and lowest empty levels at Γ may be a defect's.", "HSE06's shift is how much further apart it puts the six levels on each side of the gap, on average, than r²SCAN does.", "Tauc's line is fitted to the cells' mean r²SCAN spectrum of independent electrons, raised by HSE06's shift, where α is 100,000 to 400,000 cm⁻¹.", "The cells that have a spectrum have a mean density of 5.678 g/cm³.", "These cells' mean spectrum absorbs at the index's wavelength (α is about 20,000 cm⁻¹, before any cap), so that figure is the real part.", "The index depends on the place and the shape of its cut. With a linear ramp from 0.2 eV below the cut to 0.2 eV above it, in place of the cap, it would be 4.359."]}, "run_times": ["melt and quench on a learned NEP in LAMMPS, and an anneal on PET-MAD-S 1.6, of which only 4 hot melts are used here, 6 runs (97 to 104 atoms): 841 to 1,400 s each on 4 vCPUs (AMD EPYC).", "r²SCAN+rVV10 dynamics in the DFT code, for one of a quench's four stages, 16 runs (97 to 104 atoms): 155 to 255 s each on one H100.", "r²SCAN+rVV10 relaxation, 4 runs (97 to 104 atoms): 168 to 450 s each on 8 vCPUs (Intel Xeon).", "r²SCAN optical spectrum and HSE06 levels in the DFT code, 4 runs (97 to 104 atoms): 177 to 424 s each on 16 vCPUs (AMD EPYC, Intel Xeon).", "r²SCAN+rVV10 elastic constants in the DFT code, with the ions' moves proposed by the learned potential PET-MAD-S 1.6, 4 runs (97 to 104 atoms): 208 to 640 s each on 16 vCPUs (AMD EPYC, Intel Xeon).", "r²SCAN response to a field in the DFT code, 2 runs (97 to 104 atoms): 25 to 37 s each on one H100.", "r²SCAN+rVV10 force constants in the DFT code, along moves proposed by the learned potential PET-MAD-S 1.6, 2 runs (97 to 104 atoms): 180 to 233 s each on 16 vCPUs (AMD EPYC)."]}